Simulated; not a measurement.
{"formula": "C13H16N4O4S", "space_group": "P-1", "property": "band gap", "method": {"name": "HSE06, without phonons or spin–orbit coupling, but for the values that name the coupling", "program": "dft", "known_error": ""}, "notes": ["Coordinates of k are in the reciprocal axes of the conventional cell."], "caution": "The crystal's structure or ground state is in some doubt; see the notes after the results.", "structure": {"cell": {"a": 4.866, "b": 9.352, "c": 16.034, "alpha": 82.5, "beta": 81.92, "gamma": 85.89}, "sites": [["C", "2i", 0.0622, 0.3356, 0.29], ["C", "2i", 0.1276, 0.5353, 0.1681], ["C", "2i", 0.1803, 0.4801, 0.256], ["C", "2i", 0.2108, 0.3685, 0.4263], ["C", "2i", 0.226, 0.1939, 0.167], ["C", "2i", 0.2458, 0.2174, 0.2502], ["C", "2i", 0.3174, 0.6456, 0.0278], ["C", "2i", 0.3238, 0.5458, 0.3045], ["C", "2i", 0.4051, 0.0935, 0.1279], ["C", "2i", 0.3724, 0.9623, 0.7442], ["C", "2i", 0.4446, 0.1372, 0.2943], ["C", "2i", 0.445, 0.6898, 0.2839], ["C", "2i", 0.3946, 0.9818, 0.8273], ["H", "2i", 0.0694, 0.255, 0.1329], ["H", "2i", 0.0599, 0.7756, 0.5878], ["H", "2i", 0.2087, 0.7521, 0.0258], ["H", "2i", 0.1463, 0.6647, 0.7282], ["H", "2i", 0.2024, 0.5756, 0.9973], ["H", "2i", 0.1847, 1.0408, 0.5295], ["H", "2i", 0.2156, 0.0237, 0.7108], ["H", "2i", 0.3641, 0.7565, 0.3341], ["H", "2i", 0.3921, 0.0733, 0.0638], ["H", "2i", 0.359, 0.9087, 0.4963], ["H", "2i", 0.3911, 0.7437, 0.2239], ["H", "2i", 0.3286, 0.3211, 0.719], ["H", "2i", 0.5257, 0.655, -0.0067], ["H", "2i", 0.4607, 0.1514, 0.3593], ["H", "2i", 0.5366, 0.5734, 0.1327], ["H", "2i", 0.4736, 0.5302, 0.4209], ["O", "2i", 0.0142, 0.1431, 0.8302], ["O", "2i", 0.1054, 0.474, 0.8536], ["O", "2i", 0.2368, 0.9392, 0.5446], ["O", "2i", 0.2327, 0.1077, 0.9404], ["N", "2i", 0.0392, 0.3135, 0.3823], ["N", "2i", 0.2012, 0.0847, 0.8687], ["N", "2i", 0.3434, 0.5857, 0.1144], ["N", "2i", 0.3599, 0.4793, 0.3858], ["S", "2i", 0.2402, 0.3043, 0.5289]], "relaxed_in": "r²SCAN+rVV10", "starting_structure": "a measured one from the Crystallography Open Database"}, "values": {"band_gap_eV": 2.74, "gap_type": "direct", "valence_top_at": "zone-boundary point k = (0.5, 0, 0)", "conduction_bottom_at": "zone-boundary point k = (0.5, 0, 0)", "least_direct_gap_eV": 2.74, "band_gap_with_spin_orbit_eV": 2.74}, "ground_state": {"method": "r²SCAN+rVV10", "program": "dft", "energy_above_hull_meV_per_atom": 258, "band_gap_eV": 1.84, "magnetic_order": "none"}, "notes_on_the_results": {"notes": ["The conduction bands are as low at the zone-boundary point k = (0.5, 0.5, 0), to within 0.01 eV.", "Spin–orbit coupling doesn't change the gap in r²SCAN on this structure, and so is taken not to change HSE06's.", "The remaining notes are on the crystal's structure and ground state.", "The crystal's relaxation moved far from the starting structure.", "Its volume ends 6% smaller than in the measured structure from which it began. The calculation leaves out thermal and zero-point expansion."]}, "run_times": {"this_property": ["HSE06 single point with band energies (76 atoms, 12 k-points, bands at 4 k-points): 30 s on 32 vCPUs (Intel Xeon).", "r²SCAN single point, 2 runs (76 atoms): 9 s (16 k-points) and 38 s (56 k-points) on 16 vCPUs.", "r²SCAN single point with band energies, 2 runs (76 atoms, 16 k-points): 17 s (bands at 45 k-points) and 18 s (bands at 57 k-points) on 16 vCPUs (AMD EPYC).", "r²SCAN+SOC single point with band energies (76 atoms, 16 k-points, with a search for the band edges over many further k-points): 22 s on 16 vCPUs (AMD EPYC).", "Together these used 44 vCPU-minutes.", "Of these, the runs added for a study of the band edges with spin–orbit coupling (methods run: r²SCAN, r²SCAN+SOC) used 28 vCPU-minutes.", "A calculation may also rest on runs that weren't added for it."]}}